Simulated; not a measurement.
{"title": "Selective deposition: HfCp(OMe)₃ [(cyclopentadienyl)trimethoxohafnium] on a layer of the inhibitor SiMe₃(NMe₂) [(dimethylamino)trimethylsilane] on bare W(110)", "layer": {"each_molecule_binds_by": "SiMe₃(NMe₂) → SiC₅H₁₄N* + ½ H₂", "molecules_in_the_full_cell": 3, "molecules_per_nm2": 2.0, "note": "The layer is taken as given here, whether or not it would form and last at a process's temperature."}, "notation": "A star marks what is bound to the surface, and an inhibitor's group is written as its formula in square brackets.", "series": [{"series": "Selective deposition: HfCp(OMe)₃ [(cyclopentadienyl)trimethoxohafnium] on a layer of SiMe₃(NMe₂) [(dimethylamino)trimethylsilane] on each surface", "what_changes": "the surface"}, {"series": "Selective deposition: each precursor on a layer of SiMe₃(NMe₂) [(dimethylamino)trimethylsilane] on bare W(110)", "what_changes": "the precursor"}, {"series": "Selective deposition: HfCp(OMe)₃ [(cyclopentadienyl)trimethoxohafnium] on a layer of each inhibitor on bare W(110)", "what_changes": "the inhibitor"}], "method": {"slab": "The slab was cut from the bulk crystal, with 4 atomic layers. The lowest 2 are held at the bulk's places. Its pattern was then repeated in a wider cell. Learned potentials proposed the layer's packing. For this record DFT relaxed all but the 42 held atoms of the slab's 147 (W₈₄Si₃C₁₅H₄₂N₃), in a periodic cell of 12.94 by 12.94 Å at 118° (1.48 nm²) that is 30 Å high. Those atoms and that height are the full layer's.", "dft": "Plane-wave PAW DFT, with a cutoff of 540 eV (around which the plane waves fade out), a 2×2 mesh of k-points shifted from Γ by 0.5 and 0.5 of a step, Gaussian smearing of 0.2 eV and a dipole correction. Each gas is one molecule in a box, at the same cutoff. Structures were converged on r²SCAN+rVV10's own forces, to 0.05 eV/Å, or at worst 0.1, unless a doubt says otherwise, by our optimiser, in which a learned potential only chooses the next point. Each energy is then a single point with a search for lower electronic states, magnetic ones included. The values in optB88-vdW and rev-vdW-DF2 are such single points on r²SCAN+rVV10's structures, and not those methods' own minima or saddles.", "search": "The structures were proposed by the potential PET-MAD (PET-MAD-S 1.6, learned from r²SCAN without spin), with D3(BJ) added. For binding, the whole precursor was dropped on the layer from up to 32 starts, and the lowest were briefly annealed with the layer. A reaction's own start counts as bound too, unless the potential's way in to it has a hump that would hinder it. A lower start behind such a hump is noted, or listed as a reaction if it binds by over 1.8 eV. Each search's energies count from the lowest, in DFT, of a few forms of the layer alone, among them any lower one that it had itself made. These reactions were searched, unless a note says otherwise: the sort that is fastest on the clean face and up to two others, at the roomiest places that the layer leaves, and the likeliest of a few sorts of attack on the inhibitor. For each, the precursor was lowered into the layer from up to 32 starts, held with its bonds half made, and annealed. The lowest structures were climbed to saddles, or scanned along those bonds. Where the top was low, the precursor was also drawn back out by stages, to look for a higher point on its way in. DFT then converged the best path's top and its products, but didn't follow the path between them. A saddle has a negative curvature in DFT along the reacting bonds, and may have soft unstable motions besides. Where none was reached, the top is a structure that springs held, without the springs' energy, which can lie above or below the true saddle. Where the way in has a top too, the values are for the one whose free energy at 500 K is estimated to be higher, and each rate takes whichever is higher by its own method and temperature. A second learned potential also annealed some of the best structures, and its structure is used where DFT found that clearly lower. A lower pose or path, or another reaction altogether, may exist.", "warnings": "The optimiser's points go through the program's interface for dynamics, which can warn of a trajectory's energy whenever the search jumps to an unrelated structure. A real change of electronic state at a given structure shows against its single point, and is then listed as a doubt.", "states": "All of these are r²SCAN+rVV10's, unless a key names another method. An atom's number is its place in the cell, and a bonded neighbour is any atom within about 1.3 times the sum of the covalent radii, which at a saddle can be a mere contact. Energies count from the surface before the step, with any arriving gas far away. Atoms' moments are Hirshfeld's. The dipole is the whole cell's, and is positive where its positive end is on top. The room above a site is the mean distance to the inhibitors' nearest heavy atom from points 1.5, 3 and 4.5 Å above it, each counted up to 6 Å. Positions are those of the precursor and the atoms that hold it, with the vacuum along +z.", "rates": "Rates are by transition-state theory, from each named method's energies on r²SCAN+rVV10's structures, with a value for each temperature. The spread is the range of the methods' logarithms. rev-vdW-DF2 and optB88-vdW are close kin, so their agreement shows little. Gases are ideal, with their translation, rigid rotation, symmetry number and spin. Estimated vibrations come from a rule of ours, which turns a gas's rigid motions into soft vibrations and is fitted to calculated ones, so their prefactors are only typical ones. On 919 calculated states, most of them outside that fit, it misses the free energy's thermal part by 12% on average (about 13-fold in a rate at 280 °C), and by far more with bulky ligands, so it's shifted to match a like calculated state where there is one. For a bulky precursor that is bonded or reacting on an insulator's layer, that shift instead comes from fits of ours to how tightly its structure is held, made on about 4,000 calculated states. With each face left out in turn, they miss those states' thermal part by 5% on average (about threefold in a rate at 250 °C). They're less sure in the most crowded states, and at a top that is no saddle. On a conductor's layer the same fits are used, and are less sure, since they were made on insulators. They're corrected there by half of their mean miss on the clean face, for that precursor or else for others. Every site is taken to cover 0.2 nm², to match the calculated one, to ignore its neighbours and to trap each molecule that strikes it while it's empty. Desorption follows from that by detailed balance. “At once” marks a constant over kT/h, about 10¹³ s⁻¹, where this theory fails and no spread is given. A reaction's rate is how fast an unreacted site is converted for good, if that were its only reaction. A product can fall back until its by-product leaves, or until a further step uses it up, which is assumed to take a second. Only the time that a site spends unreacted is counted, so a rate can exceed that step's. An H atom that splits off an arriving molecule on a metal is assumed not to return. The rate includes the wait for a molecule, so it can't exceed the collisions, and methods that all reach that limit may still differ on the barrier. Tunnelling, other conformers and a weakly bound molecule's free gliding are left out, so the spread isn't the whole error. These are single steps on an ideal face, and not rates of growth."}, "known_errors": ["This method's transition states missed our check against measurements: r²SCAN+rVV10 put 18 of 19, mostly of small molecules on silicon and metals, lower against the gas than experiments do, and was off by 0.38 eV on average (76% of their mean size, or 3.7 decades in a rate at 250 °C), and rev-vdW-DF2 by 0.30 eV (59%). A second check judged r²SCAN+rVV10's mean errors by pass marks that we fixed beforehand. Its measurements are mostly of small molecules, and its desorptions mostly of weakly bound ones, near 200 K. The 55 free-energy barriers to desorption from metals were 22% off, mostly too high, which passes, but is no better than guessing one value for all (rev-vdW-DF2 was 30% off, mostly too low, and misses). Without Au and Ag r²SCAN+rVV10's error is 32%, which would miss. The 31 on bare oxides and graphite were 18% off, which passes (rev-vdW-DF2 was 29% off, and misses). The 20 prefactors of desorption were 1.5 decades off, mostly too high, which only just passes, but is no better than guessing one value for all. The 16 free-energy barriers to a first reaction on metals were 26% off, mostly too low, which misses (rev-vdW-DF2 was 26% off, mostly too low, and misses). The 14 free-energy barriers to a layer's decomposition on metals were 51% off, mostly too high, which misses, and is no better than guessing one value for all (rev-vdW-DF2 was 50% off, and misses). The worst was four times too high, in a perfect layer that left its fragments no free site, and 3 more layers gave no value. The 10 chances that a precursor reacts at a collision were 4.2 decades off, too high in 8, which misses, and is no better than guessing one value for all (rev-vdW-DF2 was 4.0 decades off, too high in 8, and misses). About half of those references are our estimates from the dose that saturates a face, whereas the calculation is for its best site. The 12 chances that H₂ or CH₄ reacts at a collision with a metal were 1.6 decades off, too high in 12, which passes (rev-vdW-DF2 was 1.0 decades off, too high in 10, and passes). The 43 full layers' densities were 27% off, which misses. On metals the outcome was right for 42 of 43 molecules that react on heating, and 18 of 27 that leave whole, which misses. Another 5 of its slowest cases hadn't ended. No rate was checked for a precursor of Mo, Ru or Hf, on a native oxide, or for any precursor on a layer.", "The layer is one packing in a small periodic cell, on an ideal slab, and a missing molecule repeats in every cell. A real layer has a range of gaps, and boundaries and dirt, and can spread aside to make room. A co-reactant can also change it, as by hydrolysing a silane's remaining ligands. So these numbers don't say whether a real film grows. No barrier in a layer has been checked against a measurement.", "Forty cases on layers were searched again, from another seed and with twice the effort. In r²SCAN+rVV10, 76 bound states moved by 0.06 eV on average (5% of the binding), and three were lower by 0.2 to 0.9 eV. 126 reactions' tops moved by 0.15 eV (13% of their mean distance from the gas's level): 12 were lower by 0.2 to 1.3 eV, and 14 higher by 0.2 to 1.0. So the fastest rate at 250 °C moved over a hundredfold on 17 of 75 faces. Both searches share their potentials and their rules for sites, and can miss the same path.", "Outside the rates, energies are electronic ones, extrapolated to no smearing, with no zero-point, thermal or entropy terms and no spin–orbit coupling. They hold for this slab and coverage, and the slab's size wasn't varied for this case.", "These are calculated steps on ideal slabs, and no forecast of whether or where a film grows, even where the methods agree. A rule that we built on such steps called 22 of 50 published cases of selective deposition rightly (44%), where always saying “no selectivity” gets 25."], "on_the_full_layer": {"the_layer_alone": {"room_above_the_roomiest_site_Å": 2.4, "work_function_eV": 2.84, "dipole_e_Å": 1.8}, "binding": {"value": {"quantity": "adsorption energy of the whole precursor, which is negative where it binds", "eV": {"r²SCAN+rVV10": -0.7, "optB88-vdW": -0.91, "rev-vdW-DF2": -0.59}, "agreement": "The slab's 3 methods with dispersion agree on the sign, and span 0.32 eV, or 46% of r²SCAN+rVV10's value."}, "held_by": "no bond or hydrogen bond, going by distances", "shortest_distances_Å": {"its Hf to an inhibitor's H": 3.12}, "height_of_its_Hf_above_the_undisturbed_layer's_highest_heavy_atom_Å": 1.5, "bader_charge_of_the_bound_molecule_e": -0.02}, "reactions": [{"sort": "scission of one of its C–H bonds", "equation": "HfCp(OMe)₃ → C₈H₁₃HfO₃* + H*, by C–H scission", "outcome": "DFT converged a saddle, which in the learned potential leads from the whole precursor to the products.", "doubts": ["Some of these results are doubtful; see the notes after them."], "values": [{"quantity": "energy of the saddle, from the layer and the gas apart", "eV": {"r²SCAN+rVV10": 0.37, "optB88-vdW": 0.23, "rev-vdW-DF2": 0.54}, "agreement": "The slab's 3 methods with dispersion agree on the sign, and span 0.31 eV, or 84% of r²SCAN+rVV10's value."}, {"quantity": "barrier, from the bound precursor to the saddle", "eV": {"r²SCAN+rVV10": 1.07, "optB88-vdW": 1.15, "rev-vdW-DF2": 1.14}, "agreement": "The slab's 3 methods with dispersion span 0.08 eV, or 7% of r²SCAN+rVV10's value."}, {"quantity": "that top less the same reaction's on the clean face, each from its own reactants apart, in its own cell and at its own best site, which needn't be the same one", "eV": {"r²SCAN+rVV10": 3.67, "optB88-vdW": 2.67, "rev-vdW-DF2": 3.21}, "agreement": "The slab's 3 methods with dispersion agree on the sign, and span 1.00 eV, or 27% of r²SCAN+rVV10's value."}, {"quantity": "reaction energy with all the products on the surface, from the layer and the gas apart", "eV": {"r²SCAN+rVV10": -1.06, "optB88-vdW": -1.0, "rev-vdW-DF2": -0.73}, "agreement": "The slab's 3 methods with dispersion agree on the sign, and span 0.33 eV, or 31% of r²SCAN+rVV10's value."}], "states": [{"state": "the reaction's top", "energy_eV": 0.37, "lengths_Å": {"C159–H161": 1.3, "H161–W65": 1.79, "C159–W64": 2.56}, "height_of_its_Hf_above_the_undisturbed_layer's_highest_heavy_atom_Å": 0.3, "bonded_neighbours_Å": {"W64": "H163 1.87, C159 2.56, 10 W at 2.68 to 3.24", "W65": "H161 1.79, C159 2.47, 10 W at 2.70 to 3.19", "C159": "H162 1.10, H163 1.22, H161 1.30, O160 1.40, W65 2.47, W64 2.56", "H161": "C159 1.30, W65 1.79"}, "bader_charges_e": {"W64": 0.1, "W65": 0.13, "C159": 0.35, "H161": -0.1}, "work_function_eV": 2.58, "dipole_e_Å": 2.03}, {"state": "the products on the surface", "energy_eV": -1.06, "lengths_Å": {"C159–H161": 2.58, "H161–W65": 1.99, "C159–W64": 2.48}, "height_of_its_Hf_above_the_undisturbed_layer's_highest_heavy_atom_Å": 0.2, "bonded_neighbours_Å": {"W64": "H163 1.96, C159 2.48, 10 W at 2.69 to 3.23", "W65": "H161 1.99, C159 2.32, 10 W at 2.71 to 3.23", "C159": "H162 1.11, H163 1.17, O160 1.42, W65 2.32, W64 2.48", "H161": "W70 1.87, W65 1.99, W69 2.09"}, "bader_charges_e": {"W64": 0.15, "W65": 0.35, "C159": 0.13, "H161": -0.49}, "work_function_eV": 2.63, "dipole_e_Å": 1.98}], "positions_Å": {"the reaction's top": "W64 2.29 3.84 12.66; W65 2.14 6.55 12.68; Hf148 3.04 5.43 17.81; C149 0.66 6.26 18.07; C150 0.64 4.88 18.35; C151 1.39 4.66 19.53; C152 1.89 5.91 19.97; C153 1.43 6.90 19.07; H154 0.18 6.74 17.23; H155 0.15 4.12 17.76; H156 1.58 3.71 20.00; H157 2.51 6.08 20.84; H158 1.65 7.96 19.12; C159 1.91 5.24 14.76; O160 2.76 5.27 15.88; H161 2.05 6.50 14.47; H162 0.86 5.28 15.10; H163 1.93 4.06 14.48; C164 4.90 7.95 18.68; O165 4.34 6.84 18.08; H166 5.27 8.66 17.93; H167 4.17 8.48 19.31; H168 5.75 7.66 19.31; C169 4.57 2.83 19.04; O170 4.05 3.86 18.25; H171 3.78 2.16 19.39; H172 5.10 3.24 19.91; H173 5.29 2.24 18.46"}, "notes_on_the_results": {"doubts": ["The search moved inhibitors by up to 2.6 Å across the face, and the energies include that. No barrier to those moves was calculated, so the layer may block more than this shows."]}}, {"sort": "scission of its Hf–OMe bond", "equation": "HfCp(OMe)₃ → Hf(C₅H₅)(OMe)₂* + OMe*"}, {"sort": "an attack at the N that anchors the inhibitor, with a ligand going to the face's W", "equation": "[C₅H₁₄NSi]* + HfCp(OMe)₃ → OMe* + [C₅H₁₄NSi]Hf(C₅H₅)(OMe)₂*", "outcome": "DFT converged a saddle, which in the learned potential leads from the whole precursor to the products. On the way in between the inhibitors, the potential found no hump that lay above both its own top of the reaction and a level 1.1 eV under the gas.", "values": [{"quantity": "energy of the saddle, from the layer and the gas apart", "eV": {"r²SCAN+rVV10": 1.69, "optB88-vdW": 1.64, "rev-vdW-DF2": 1.92}, "agreement": "The slab's 3 methods with dispersion agree on the sign, and span 0.28 eV, or 17% of r²SCAN+rVV10's value."}, {"quantity": "barrier, from the bound precursor to the saddle", "eV": {"r²SCAN+rVV10": 2.39, "optB88-vdW": 2.55, "rev-vdW-DF2": 2.51}, "agreement": "The slab's 3 methods with dispersion span 0.16 eV, or 7% of r²SCAN+rVV10's value."}, {"quantity": "reaction energy with all the products on the surface, from the layer and the gas apart", "eV": {"r²SCAN+rVV10": 0.66, "optB88-vdW": 0.48, "rev-vdW-DF2": 0.8}, "agreement": "The slab's 3 methods with dispersion agree on the sign, and span 0.32 eV, or 48% of r²SCAN+rVV10's value."}], "states": [{"state": "the reaction's top", "energy_eV": 1.69, "lengths_Å": {"Hf148–N98": 2.42, "Hf148–O160": 2.61, "O160–W65": 2.24}, "height_of_its_Hf_above_the_undisturbed_layer's_highest_heavy_atom_Å": -0.2, "bonded_neighbours_Å": {"W65": "O160 2.24, 10 W at 2.70 to 3.29", "N98": "C97 1.48, C99 1.48, Si85 1.81, Hf148 2.42", "Hf148": "O170 1.94, O165 1.94, O160 2.61, N98 2.42, C152 2.51, C153 2.53, C151 2.54, C149 2.56, C150 2.57, C99 2.60", "O160": "C159 1.41, W65 2.24, Hf148 2.61"}, "bader_charges_e": {"W65": 0.29, "N98": -1.47, "Hf148": 2.5, "O160": -1.22}, "work_function_eV": 2.49, "dipole_e_Å": 2.1}, {"state": "the products on the surface", "energy_eV": 0.66, "lengths_Å": {"Hf148–N98": 2.22, "Hf148–O160": 4.87, "O160–W65": 1.94}, "height_of_its_Hf_above_the_undisturbed_layer's_highest_heavy_atom_Å": 1.2, "bonded_neighbours_Å": {"W65": "O160 1.94, 10 W at 2.71 to 3.31", "N98": "C97 1.49, C99 1.51, Si85 1.85, Hf148 2.22", "Hf148": "O170 1.90, O165 1.92, N98 2.22, C152 2.49, C153 2.50, C151 2.51, C149 2.53, C150 2.55, C99 2.74", "O160": "C159 1.39, W65 1.94"}, "bader_charges_e": {"W65": 0.46, "N98": -1.47, "Hf148": 2.46, "O160": -1.19}, "work_function_eV": 1.84, "dipole_e_Å": 2.63}]}], "not_searched": ["The clean face's reaction HfCp(OMe)₃ → Hf(OMe)₃* + C₅H₅* wasn't searched here."], "rates": {"celsius": [150, 250, 350], "gas_pressure_Pa": 10, "log10_collisions_with_a_site_per_second": [4.1, 4.1, 4.1], "the_whole_molecule": {"vibrations": "estimated", "entropy_of_adsorption_J_per_mol_K_at_250_C_and_1_bar": -200, "desorption": {"log10_prefactor_per_second_at_250_C": 18.3, "arrhenius_activation_energy_eV_at_250_C": {"r²SCAN+rVV10": 0.58, "optB88-vdW": 0.8}, "log10_rate_constant_per_second": {"r²SCAN+rVV10": [11.4, 12.7, "at once"], "rev-vdW-DF2": [12.6, "at once", "at once"], "optB88-vdW": [8.8, 10.6, 11.9], "spread": [3.8, null, null]}}, "log10_share_of_sites_taken_if_it_did_not_react": {"r²SCAN+rVV10": [-7.2, -8.6, -9.5], "rev-vdW-DF2": [-8.5, -9.6, -10.4], "optB88-vdW": [-4.7, -6.5, -7.8], "spread": [3.8, 3.1, 2.6]}}, "reactions": [{"equation": "HfCp(OMe)₃ → C₈H₁₃HfO₃* + H*, by C–H scission", "note": "By r²SCAN+rVV10 at 350 °C its H could return within a second, so its rate holds only if that H is carried off.", "vibrations": "estimated", "over_its_transition_state_from_the_bound_molecule": {"log10_prefactor_per_second_at_250_C": 7.8, "arrhenius_activation_energy_eV_at_250_C": {"r²SCAN+rVV10": 0.89, "rev-vdW-DF2": 0.95, "optB88-vdW": 0.96}, "log10_rate_constant_per_second": {"r²SCAN+rVV10": [-2.8, -0.8, 0.6], "rev-vdW-DF2": [-3.5, -1.4, 0.1], "optB88-vdW": [-3.6, -1.5, 0.0], "spread": [0.8, 0.7, 0.6]}}, "log10_reverse_rate_constant_per_second": {"r²SCAN+rVV10": [-4.2, -1.1, 1.0], "rev-vdW-DF2": [-2.4, 0.4, 2.3], "optB88-vdW": [-1.9, 0.8, 2.6], "spread": [2.3, 1.9, 1.6]}, "log10_chance_that_a_colliding_molecule_reacts_before_it_leaves": {"r²SCAN+rVV10": [-14.1, -13.5, -13.0], "rev-vdW-DF2": [-16.1, -15.1, -14.4], "optB88-vdW": [-12.4, -12.1, -11.8], "spread": [3.7, 3.0, 2.6]}, "log10_rate_per_site_per_second_if_it_were_the_only_reaction": {"r²SCAN+rVV10": [-10.0, -9.4, -8.9], "rev-vdW-DF2": [-12.0, -11.0, -10.3], "optB88-vdW": [-8.3, -8.0, -7.8], "spread": [3.7, 3.0, 2.5]}}, {"equation": "HfCp(OMe)₃ → Hf(C₅H₅)(OMe)₂* + OMe*"}, {"equation": "[C₅H₁₄NSi]* + HfCp(OMe)₃ → OMe* + [C₅H₁₄NSi]Hf(C₅H₅)(OMe)₂*, where the inhibitor's group is in square brackets", "note": "By r²SCAN+rVV10 at 250 °C its product mostly falls back, so its rate rests on the assumed further step, and would be higher if that is quicker.", "vibrations": "estimated", "over_its_transition_state_from_the_bound_molecule": {"log10_prefactor_per_second_at_250_C": 7.1, "log10_rate_constant_per_second": {"r²SCAN+rVV10": [-20.9, -15.5, -11.9], "rev-vdW-DF2": [-22.3, -16.7, -12.9], "optB88-vdW": [-22.9, -17.1, -13.3], "spread": [2.0, 1.6, 1.4]}}, "log10_rate_per_site_per_second_if_it_were_the_only_reaction": {"r²SCAN+rVV10": [-28.2, -25.7, -24.6], "rev-vdW-DF2": [-30.8, -27.2, -25.7], "optB88-vdW": [-27.5, -24.1, -23.1], "spread": [3.3, 3.1, 2.6]}}]}}, "on_the_layer_with_one_molecule_missing": {"the_layer_alone": {"room_above_the_roomiest_site_Å": 4.3, "work_function_eV": 3.26, "dipole_e_Å": 1.46}, "binding": {"value": {"quantity": "adsorption energy of the whole precursor, which is negative where it binds", "eV": {"r²SCAN+rVV10": -3.25, "optB88-vdW": -2.9, "rev-vdW-DF2": -2.71}, "agreement": "The slab's 3 methods with dispersion agree on the sign, and span 0.54 eV, or 17% of r²SCAN+rVV10's value."}, "held_by": "bonding of its Hf to the face's W and bonding of its O to the face's W", "shortest_distances_Å": {"its O to the face's W": 2.07, "its Hf to the face's W": 2.77}, "height_of_its_Hf_above_the_undisturbed_layer's_highest_heavy_atom_Å": -2.4, "bader_charge_of_the_bound_molecule_e": -0.66}, "reactions": [{"sort": "scission of one of its C–H bonds", "equation": "HfCp(OMe)₃ → C₈H₁₃HfO₃* + H*, by C–H scission, where the product has changes beyond this equation (1 more C–H bond parted)", "outcome": "DFT converged a saddle, which in the learned potential leads from the whole precursor to the products. On the way in between the inhibitors, the potential found no hump that lay above both its own top of the reaction and a level 1.1 eV under the gas.", "values": [{"quantity": "energy of the saddle, from the layer and the gas apart", "eV": {"r²SCAN+rVV10": -2.46, "optB88-vdW": -1.79, "rev-vdW-DF2": -1.89}, "agreement": "The slab's 3 methods with dispersion agree on the sign, and span 0.67 eV, or 27% of r²SCAN+rVV10's value."}, {"quantity": "barrier, from the bound precursor to the saddle", "eV": {"r²SCAN+rVV10": 0.79, "optB88-vdW": 1.11, "rev-vdW-DF2": 0.81}, "agreement": "The slab's 3 methods with dispersion span 0.32 eV, or 41% of r²SCAN+rVV10's value."}, {"quantity": "that top less the same reaction's on the clean face, each from its own reactants apart, in its own cell and at its own best site, which needn't be the same one", "eV": {"r²SCAN+rVV10": 0.83, "optB88-vdW": 0.65, "rev-vdW-DF2": 0.78}, "agreement": "The slab's 3 methods with dispersion agree on the sign, and span 0.18 eV, or 22% of r²SCAN+rVV10's value."}, {"quantity": "reaction energy with all the products on the surface, from the layer and the gas apart", "eV": {"r²SCAN+rVV10": -4.85, "optB88-vdW": -4.05, "rev-vdW-DF2": -4.11}, "agreement": "The slab's 3 methods with dispersion agree on the sign, and span 0.80 eV, or 16% of r²SCAN+rVV10's value."}], "states": [{"state": "the reaction's top", "energy_eV": -2.46, "lengths_Å": {"C129–H134": 1.34, "H134–W68": 1.89, "C129–W84": 2.3}, "height_of_its_Hf_above_the_undisturbed_layer's_highest_heavy_atom_Å": -2.5, "bonded_neighbours_Å": {"W68": "H134 1.89, C129 2.33, 10 W at 2.69 to 3.25", "W84": "C129 2.30, C130 2.34, Hf127 2.66, 10 W at 2.68 to 3.30", "C129": "H134 1.34, C128 1.46, C130 1.53, W84 2.30, W68 2.33, Hf127 2.58", "H134": "C129 1.34, W68 1.89"}, "bader_charges_e": {"W68": 0.19, "W84": 0.08, "C129": -0.49, "H134": -0.11}, "work_function_eV": 2.67, "dipole_e_Å": 1.94}, {"state": "the products on the surface", "energy_eV": -4.85, "lengths_Å": {"C129–H134": 2.78, "H134–W68": 3.07, "C129–W84": 2.29}, "height_of_its_Hf_above_the_undisturbed_layer's_highest_heavy_atom_Å": -2.5, "bonded_neighbours_Å": {"W68": "C129 2.22, 10 W at 2.68 to 3.20", "W84": "C129 2.29, C130 2.34, Hf127 2.61, 10 W at 2.63 to 3.26", "C129": "C128 1.46, C130 1.52, W68 2.22, W84 2.29, W67 2.45, Hf127 2.54", "H134": "W72 1.83, W67 1.90"}, "bader_charges_e": {"W68": 0.26, "W84": 0.06, "C129": -0.69, "H134": -0.44}, "work_function_eV": 2.75, "dipole_e_Å": 1.88}], "positions_Å": {"the reaction's top": "W64 2.31 3.87 12.80; W68 5.08 2.17 12.69; W80 0.00 -0.01 12.77; W81 -0.27 2.74 12.71; W83 2.74 -1.66 12.68; W84 2.57 1.06 12.63; Hf127 1.52 1.71 14.99; C128 3.83 1.69 15.80; C129 3.97 1.14 14.46; C130 3.21 -0.19 14.50; C131 2.71 -0.31 15.86; C132 3.15 0.77 16.64; H133 4.30 2.61 16.12; H134 5.24 0.94 14.12; H135 3.89 -1.20 14.19; H136 2.16 -1.17 16.22; H137 2.97 0.90 17.70; C138 2.45 4.69 15.89; O139 2.17 3.74 14.89; H140 3.49 4.99 15.85; H141 1.82 5.57 15.74; H142 2.23 4.27 16.88; C143 -0.62 3.82 15.69; O144 -0.30 2.72 14.87; H145 -1.71 3.91 15.75; H146 -0.22 4.76 15.27; H147 -0.22 3.68 16.70; C148 -0.65 -0.34 15.95; O149 0.14 0.08 14.87; H150 -0.02 -0.54 16.82; H151 -1.38 0.43 16.22; H152 -1.19 -1.26 15.68"}, "notes_on_the_results": {"doubts": ["Bonds that the equation doesn't show have changed in the products on the surface (C130–H135 parted), and its energy includes that."]}}], "not_searched": ["No further reaction was searched, since in the learned potential the precursor reacts freely with the face itself."], "rates": {"celsius": [150, 250, 350], "gas_pressure_Pa": 10, "log10_collisions_with_a_site_per_second": [4.1, 4.1, 4.1], "the_whole_molecule": {"vibrations": "estimated", "entropy_of_adsorption_J_per_mol_K_at_250_C_and_1_bar": -311, "desorption": {"log10_prefactor_per_second_at_250_C": 24.1, "arrhenius_activation_energy_eV_at_250_C": {"r²SCAN+rVV10": 3.15, "rev-vdW-DF2": 2.6, "optB88-vdW": 2.8}, "log10_rate_constant_per_second": {"r²SCAN+rVV10": [-13.4, -6.2, -1.3], "rev-vdW-DF2": [-6.9, -1.0, 3.0], "optB88-vdW": [-9.3, -2.9, 1.4], "spread": [6.5, 5.2, 4.3]}}, "log10_share_of_sites_taken_if_it_did_not_react": {"r²SCAN+rVV10": [0.0, 0.0, 0.0], "rev-vdW-DF2": [0.0, 0.0, 0.0], "optB88-vdW": [0.0, 0.0, 0.0], "spread": [0.0, 0.0, 0.0]}}, "reactions": [{"equation": "HfCp(OMe)₃ → C₈H₁₃HfO₃* + H*, by C–H scission, where the product has changes beyond this equation (1 more C–H bond parted)", "vibrations": "estimated", "over_its_transition_state_from_the_bound_molecule": {"log10_prefactor_per_second_at_250_C": 12.1, "arrhenius_activation_energy_eV_at_250_C": {"r²SCAN+rVV10": 0.58, "rev-vdW-DF2": 0.61, "optB88-vdW": 0.91}, "log10_rate_constant_per_second": {"r²SCAN+rVV10": [5.2, 6.5, 7.4], "rev-vdW-DF2": [4.8, 6.2, 7.2], "optB88-vdW": [1.3, 3.3, 4.7], "spread": [3.9, 3.2, 2.7]}}, "log10_reverse_rate_constant_per_second": {"r²SCAN+rVV10": [-16.2, -10.8, -7.1], "rev-vdW-DF2": [-14.2, -9.1, -5.7], "optB88-vdW": [-14.7, -9.5, -6.0], "spread": [2.0, 1.7, 1.4]}, "log10_chance_that_a_colliding_molecule_reacts_before_it_leaves": {"r²SCAN+rVV10": [0.0, 0.0, 0.0], "rev-vdW-DF2": [0.0, 0.0, 0.0], "optB88-vdW": [0.0, 0.0, 0.0], "spread": [0.0, 0.0, 0.0]}, "log10_rate_per_site_per_second": {"r²SCAN+rVV10": [4.1, 4.1, 4.1], "rev-vdW-DF2": [4.1, 4.1, 4.1], "optB88-vdW": [1.3, 3.3, 4.0], "spread": [2.8, 0.8, 0.1]}}]}}, "run_times": ["annealing of the layer with the learned potential PET-MAD and D3(BJ), 2 runs (126 to 147 atoms): 424 to 437 s each on 16 vCPUs (AMD EPYC).", "search for the precursor's poses on the layer with the learned potential PET-MAD and D3(BJ), 2 runs (152 to 173 atoms): 563 to 618 s each on 16 vCPUs (Intel Xeon).", "search for the precursor's reaction in the layer with the learned potential PET-MAD and D3(BJ), 4 runs (152 to 173 atoms): 2,212 to 4,861 s each on 16 vCPUs (AMD EPYC).", "r²SCAN+rVV10 relaxation of a molecule in the DFT code, with the learned potential PET-MAD choosing the steps (26 atoms): 70 s on 16 vCPUs (AMD EPYC).", "r²SCAN+rVV10 single point of a molecule in the DFT code, with a search for lower electronic states (26 atoms): 55 s on 16 vCPUs (AMD EPYC).", "r²SCAN+rVV10 relaxation, with the learned potential PET-MAD choosing the steps, 14 runs (126 to 173 atoms): 66 to 691 s each on 16 vCPUs (AMD EPYC, Intel Xeon).", "anneals by molecular dynamics, and relaxations with a learned potential, and not DFT, 9 runs (152 to 173 atoms): 133 to 248 s each on one shared H100.", "r²SCAN+rVV10 single point, with a search for lower electronic states, 12 runs (126 to 173 atoms): 744 to 4,380 s each on 16 vCPUs (AMD EPYC, Intel Xeon).", "r²SCAN+rVV10 search for a saddle in the DFT code, with the learned potential PET-MAD choosing the steps, 5 runs (152 to 173 atoms): 538 to 1,679 s each on 16 vCPUs (AMD EPYC, Intel Xeon).", "r²SCAN+rVV10 search for a saddle in the DFT code, with the learned potential PET-MAD choosing the steps (173 atoms): 2,437 s on 32 vCPUs (AMD EPYC).", "r²SCAN+rVV10 single point, with a search for lower electronic states, 2 runs (173 atoms): 670 to 714 s each on 32 vCPUs (AMD EPYC, Intel Xeon).", "r²SCAN+rVV10 relaxation, with the learned potential PET-MAD choosing the steps (173 atoms): 290 s on 32 vCPUs (AMD EPYC).", "rev-vdW-DF2 single point, with a search for lower electronic states, 10 runs (126 to 173 atoms): 395 to 1,846 s each on 16 vCPUs (AMD EPYC, Intel Xeon).", "optB88-vdW single point, with a search for lower electronic states, 10 runs (126 to 173 atoms): 491 to 1,973 s each on 16 vCPUs (AMD EPYC, Intel Xeon).", "rev-vdW-DF2 single point of a molecule in the DFT code, with a search for lower electronic states (26 atoms): 46 s on 16 vCPUs (AMD EPYC).", "optB88-vdW single point of a molecule in the DFT code, with a search for lower electronic states (26 atoms): 306 s on 16 vCPUs (Intel Xeon).", "rev-vdW-DF2 single point, with a search for lower electronic states, 2 runs (173 atoms): 276 to 334 s each on 32 vCPUs (AMD EPYC).", "optB88-vdW single point, with a search for lower electronic states, 2 runs (173 atoms): 312 to 343 s each on 32 vCPUs (AMD EPYC)."]}